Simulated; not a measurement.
{"formula": "Zr5AgSn3", "space_group": "P6_3/mcm", "property": "relaxed structure and formation energy", "method": {"name": "r²SCAN", "program": "dft", "known_error": "On alloys and other crystals with few anions or none in our tests, it missed measured formation enthalpies by 0.05 eV per atom and volumes by 1.5% on average. Its competing phases and elements may have used one too. Put on one zero, their energies agreed within 0.13 meV per atom in nine of ten, but about one magnetic run in fifty ended in another state."}, "notes": ["A learned potential took the relaxation's first steps, and DFT finished it. No distortion of lower symmetry was looked for, except any that an order of spins or orbitals brings, so the crystal may be unstable against one.", "The values with spin–orbit coupling rest on a further run, with no atom moved. All the others leave it out.", "The hull is built from a list of measured and predicted phases of these elements, in the same method. Most of those were relaxed by a learned potential and then loosely by DFT, which in a few left the potential's cell as it was.", "In our tests the cohesive energies of 22 transition metals missed by 0.4 eV per atom on average, and a compound carries its elements' errors in proportion.", "The states at the Fermi level are averaged over about 0.1 eV.", "A label such as Zr1 counts that element's sites, in the structure's order.", "The formation energy is relative to ω-Zr (lower in r²SCAN than its usual form), fcc Ag and grey Sn.", "Our list of phases has no other structure of this formula, so none was compared.", "r²SCAN puts grey tin, the reference for Sn, about 0.1 eV per atom too far below white tin, the metal (against the real difference in Mehl et al., arXiv:2010.07168). So a metal's formation energy can be about 0.1 eV too high for each Sn atom, as our fit to measured intermetallics also finds, with a wide scatter. That changes its energy above the hull only where elemental Sn is a competing phase."], "values": {"formation_energy_eV_per_atom": -0.55, "energy_above_hull_meV_per_atom": 13, "cohesive_energy_eV_per_atom": 5.12, "band_gap_eV": 0.0, "states_at_fermi_level_per_eV_per_atom": 0.69, "unenhanced_sommerfeld_coefficient_mJ_per_K2_per_mol_of_atoms": 1.62, "density_g_per_cm3": 7.81, "volume_Å3_per_atom": 21.75, "magnetic_order": "none", "formation_energy_with_spin_orbit_eV_per_atom": -0.551, "band_gap_with_spin_orbit_eV": 0.0, "states_at_fermi_level_with_spin_orbit_per_eV_per_atom": 0.69, "dimensions_of_bonding": 3, "is_polar": false, "nearest_neighbours_Å": {"Zr–Ag": 2.89, "Zr–Sn": 2.96, "Zr–Zr": 2.96}, "neighbours": {"Zr1": "8 Zr (2 at 2.96 and 6 at 3.48 Å) and 6 Sn at 3.12 Å", "Zr2": "2 Ag at 2.89 Å, 5 Sn (1 at 2.96, 2 at 2.97 and 2 at 3.07 Å) and 4 Zr at 3.48 Å", "Ag": "6 Zr at 2.89 Å and 2 Ag at 2.96 Å", "Sn": "9 Zr at 2.96 to 3.12 Å"}, "shortest_distances_of_other_pairs_Å": {"Ag–Sn": 3.61, "Sn–Sn": 3.66}, "lowest_mixture_of_other_formulas": [{"formula": "Zr5Sn3", "space_group": "P6_3/mcm", "share_of_atoms": 0.889, "formation_energy_eV_per_atom": -0.633, "structure_is_from": "the Materials Project"}, {"formula": "Ag", "share_of_atoms": 0.111}], "energy_above_that_mixture_meV_per_atom": 13}, "structure": {"cell": {"a": 8.735, "c": 5.925}, "sites": [["Zr", "4d", "1/3", "2/3", 0], ["Zr", "6g", 0.2843, 0, 0.25], ["Ag", "2b", 0, 0, 0], ["Sn", "6g", 0.6235, 0, 0.25]], "relaxed_in": "r²SCAN", "before_relaxation": {"source": "a calculated one from the Materials Cloud three-dimensional crystals database, as copied in the data set Massive Atomic Diversity", "space_group": "P6_3/mcm", "cell": {"a": 8.649, "c": 5.855}, "sites": [["Zr", "4d", "1/3", "2/3", 0], ["Zr", "6g", 0.2838, 0, 0.25], ["Ag", "2b", 0, 0, 0], ["Sn", "6g", 0.6234, 0, 0.25]]}}, "notes_on_the_results": {"notes": ["The relaxed crystal is itself among the listed phases, one built by analogy with a form of Zr₅CuSn₃.", "No lower state came from starting with parallel or opposed spins."]}, "run_times": {"relaxation_and_ground_state": ["r²SCAN single point, 6 runs (18 atoms): from 10 s (96 k-points, light settings) to 30 s (96 k-points, spin-polarised, light settings) on 4 vCPUs (AMD EPYC), summing to 2.2 min.", "r²SCAN single point, 5 runs (18 atoms): from 10 s (324 k-points) to 17 s (96 k-points, spin-polarised, light settings) on 16 vCPUs (AMD EPYC), summing to 71 s.", "r²SCAN relaxation (18 atoms, 175 k-points, 4 steps): 11 s on 16 vCPUs (AMD EPYC).", "r²SCAN single point with band energies (18 atoms, 175 k-points, bands at 78 k-points): 18 s on 16 vCPUs (AMD EPYC).", "r²SCAN single point with density of states (18 atoms, 80 k-points, 640-point k-mesh for the density of states): 9 s on 16 vCPUs (AMD EPYC).", "r²SCAN+SOC single point with density of states (18 atoms, 80 k-points, 640-point k-mesh for the density of states): 45 s on 16 vCPUs (AMD EPYC).", "Together these used 50 vCPU-minutes."]}}